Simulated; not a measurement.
{"formula": "Cu2HgSiTe2Se2", "space_group": "Fmm2", "property": "surface energy and band edges", "of": {"face": "(1 1 1)", "terminations": ["half a plane of Hg, with Se at 0.75 Å beneath it as cut", "half a plane of Hg, with Te at 0.74 Å beneath it as cut"]}, "method": {"name": "r²SCAN+rVV10 on a slab, with HSE06 for the band edges that are marked so", "program": "dft", "known_error": "In our tests on ten faces, ionisation energies were on average 0.4 eV off in HSE06 and 0.8 in r²SCAN, and up to 1.1 and 1.7 too low (MgO), and seven faces' affinities 0.3 and 0.4 eV off on average, and up to 0.9 and 1.2; the surface energy is untested."}, "notes": ["The cut leaves half of one plane on each side, and a face that ends in a whole plane can have very different values.", "The cut breaks 2.6 Cu–Se (2.42 Å), 2.6 Cu–Te (2.54 Å), 2.6 Hg–Se (2.78 Å) and 2.6 Hg–Te (2.76 Å) bonds per nm², for the two new faces together.", "The slab's two sides differ, so its energy and stress are their means, and any pair of numbers is in the order of the terminations.", "The slab is bare and stoichiometric. A learned potential (PET-OMat) chose its cut and starting positions, from which r²SCAN+rVV10 relaxed it, with its middle held. A reconstruction may have been missed.", "The remaining notes are on the crystal's structure and ground state.", "r²SCAN+rVV10 puts Cu's and Ag's filled d levels too high, so such a compound's gap is typically 0.6 to 1.1 eV too narrow, and can close.", "With spin–orbit coupling a gap in r²SCAN+rVV10 is usually too narrow, so it needn't be nearer the real one than the gap without."], "caution": "Some of these results are doubtful; see the notes after them.", "structure": {"cell": {"a": 8.385, "b": 8.45, "c": 11.228}, "sites": [["Cu", "8b", 0.25, 0.25, 0], ["Hg", "4a", 0, 0, 0.2388], ["Si", "4a", 0, 0, 0.7257], ["Te", "8c", 0, 0.2257, 0.873], ["Se", "8d", 0.2225, 0, 0.6039]], "relaxed_in": "r²SCAN+rVV10", "starting_structure": "a calculated one from the Open Quantum Materials Database", "slab": {"atoms": 64, "thickness_A": 21.0, "surface_cell": {"a": 7.01, "b": 10.98, "gamma": 100.4}}}, "values": {"mean_surface_energy_J_per_m2": 0.47, "ionisation_energy_eV": [4.9, 4.53], "electron_affinity_eV": [4.78, 4.4], "ionisation_energy_hse06_eV": [5.31, 4.91], "electron_affinity_hse06_eV": [4.58, 4.18], "mean_tensile_surface_stress_averaged_over_directions_N_per_m": -0.1, "outer_atoms_move_out_from_slab_middle_A": [{"Hg": -1.16}, {"Hg": -1.1}]}, "ground_state": {"method": "r²SCAN+rVV10", "program": "dft", "energy_above_hull_meV_per_atom": 37, "magnetic_order": "none"}, "notes_on_the_results": {"notes": ["Relaxing moves Hg atoms by up to 1.3 Å, so the values are of a face that has rearranged, and may no longer end as it was cut.", "The values leave out spin–orbit coupling, which takes the crystal's gap from 0.12 to 0.00 eV, and can move both band edges. If it inverts the bands, the real face may have states that cross the gap.", "Another cut of this face, which the learned potential puts about as low or lower, wasn't calculated to the end or failed a check."]}, "run_times": {"this_property": ["The learned potential PET-OMat, first guess at the structure, which DFT may not use (8 atoms): 8 s on 4 vCPUs (AMD EPYC).", "The learned potential PET-OMat, screening and relaxations of candidate slabs, 4 runs (at most 128 atoms): from 68 s (1 face) to 5.2 min (13 faces) on 16 vCPUs (AMD EPYC), summing to 10 min.", "r²SCAN+rVV10 single point, 26 runs: from 17 s (32 atoms, 6 k-points, cell with vacuum) to 4.1 min (64 atoms, 40 k-points, cell with vacuum) on 16 vCPUs (AMD EPYC), summing to 30 min.", "r²SCAN+rVV10 single point, 5 runs: from 14 s (8 atoms, 150 k-points) to 47 s (24 atoms, 9 k-points, cell with vacuum) on 4 vCPUs (AMD EPYC), summing to 2.3 min.", "r²SCAN+rVV10 relaxation in a fixed cell, 6 runs (cell with vacuum): from 49 s (24 atoms, 16 k-points, 7 steps) to 3.1 min (64 atoms, 12 k-points, 6 steps) on 16 vCPUs (AMD EPYC), summing to 11 min.", "r²SCAN+rVV10 single point with band energies, 3 runs (cell with vacuum): from 81 s (40 atoms, 16 k-points, bands at 20 k-points) to 3.9 min (64 atoms, 12 k-points, bands at 17 k-points) on 16 vCPUs (AMD EPYC), summing to 7.6 min.", "r²SCAN+rVV10 single point with band energies, 2 runs (8 atoms, bands at 1 k-point): 9 s (75 k-points) and 10 s (5×5×5 k-mesh) on 4 vCPUs (AMD EPYC).", "HSE06 single point with band energies (8 atoms, 75 k-points, bands at 1 k-point): 24 s on 16 vCPUs (AMD EPYC).", "HSE06 single point (8 atoms, 75 k-points): 37 s on 16 vCPUs (AMD EPYC).", "HSE06 single point with band energies (8 atoms, 75 k-points, bands at 4 k-points): 34 s on 16 vCPUs (AMD EPYC).", "HSE06 single point, 3 runs (cell with vacuum): from 90 s (24 atoms, 9 k-points) to 4.8 min (48 atoms, 6 k-points) on 16 vCPUs (AMD EPYC), summing to 8.1 min.", "Together these used 18 vCPU-hours.", "These runs were for 7 cuts of its faces together."]}}